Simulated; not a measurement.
{"formula": "FeInO3", "space_group": "R-3", "property": "band gap and magnetic moments under pressure", "method": {"name": "r²SCAN+U (U = 2.5 eV on Fe), from cells of slightly less and more volume with the shape and atoms relaxed, at 0 K", "program": "dft", "known_error": "In our tests of r²SCAN on nine mostly stiff crystals without moments, the gap's dE/d ln V was on average 1.0 eV from the measured one and its dE/dP 7 meV per GPa, though a soft crystal's error per GPa can be many times that, and those tests say nothing of a magnet's slopes."}, "notes": ["The remaining notes are on the crystal's structure and ground state.", "In our tests on oxides, the gap in r²SCAN with a U missed measured ones by 0.5 eV on average, and was about as often too wide as too narrow.", "r²SCAN+U can choose the wrong magnetic order, or give one to a crystal that really has none."], "caution": "Some of these results are doubtful; see the notes after them.", "values": {"gap_slope_with_pressure_meV_per_GPa": -0.3, "gap_slope_with_log_volume_eV": 0.06, "least_direct_gap_slope_with_log_volume_eV": null, "log_moment_slope_with_log_volume": 0.02, "hydrostatic_bulk_modulus_GPa": 193}, "structure": {"cell": {"a": 5.288, "c": 14.219}, "sites": [["Fe", "6c", 0, 0, 0.1476], ["In", "6c", 0, 0, 0.3599], ["O", "18f", 0.019, 0.309, 0.7535]], "relaxed_in": "r²SCAN+U (U = 2.5 eV on Fe)", "starting_structure": "a calculated one from the Alexandria database"}, "ground_state": {"method": "r²SCAN+U", "program": "dft", "energy_above_hull_meV_per_atom": 54, "band_gap_eV": 2.46, "magnetic_order": "antiferromagnetic"}, "notes_on_the_results": {"notes": ["With 2% less and more volume (steps of 0.02 in ln V), and the shape and atoms relaxed, in the same magnetic order, the pressure changes by +4.02 and −3.70 GPa, which is a bulk modulus of 193 GPa. Each 1% of volume changes a by 0.28% and c by 0.44%.", "The r²SCAN+U gap changes by −3 meV when squeezed and by −1 meV when stretched, so dE/d ln V is 0.06 eV and dE/dP is −0.3 meV per GPa. The two sides differ, so that slope is rough.", "The least direct gap changes by +6 meV when squeezed and by −17 meV when stretched. Those make no single slope. The squeezed side alone gives a dE/d ln V of −0.32 eV and the stretched side −0.83, and neither counts as a result.", "The integral of the spin density's size, which is 0.99 μB per atom, changes by −0.04% when squeezed and by +0.04% when stretched, so d ln m/d ln V is 0.02.", "A slope of under 1 eV in the volume is within the method's error, so even its sign is unsure.", "The remaining notes are on the crystal's structure and ground state.", "Another structure of this formula, a measured one (COD 2009424) in space group P6_3/mmc, lies 42 meV per atom below the crystal."]}, "run_times": {"this_property": ["r²SCAN+U relaxation in a fixed cell, 5 runs (20 atoms, 196 k-points, spin-polarised): from 14 s (1 step) to 18 s (4 steps) on 16 vCPUs (AMD EPYC), summing to 83 s.", "r²SCAN+U single point with band energies, 3 runs (20 atoms, 196 k-points, bands at 28 k-points, spin-polarised): 11 to 16 s each on 16 vCPUs (AMD EPYC), summing to 40 s.", "Together these used 33 vCPU-minutes."]}}